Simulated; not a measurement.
{"formula": "YAgS2", "space_group": "P2/m", "property": "electric field gradients and quadrupole couplings", "method": {"name": "r²SCAN", "program": "dft", "known_error": "In our tests on 74 crystals, 83 quadrupole couplings of various elements lay typically 10% from the measured ones, and within 25% four times in five, though small ones can be far off."}, "notes": ["The gradients are for atoms at rest. Vzz is the tensor's principal value of largest size. A coupling is the size of eQVzz/h, for the isotope's tabulated quadrupole moment Q (Stone, IAEA, INDC(NDS)-0833, 2021). A site's number counts its element's sites in the structure's order.", "The remaining notes are on the crystal's structure and ground state.", "r²SCAN puts Cu's and Ag's filled d levels too high, so such a compound's gap is typically 0.6 to 1.1 eV too narrow, and can close."], "caution": "Some of these results are doubtful; see the notes after them.", "structure": {"cell": {"a": 6.668, "b": 4.029, "c": 6.958, "beta": 91.64}, "sites": [["Ag", "2m", 0.415, 0, 0.704], ["Y", "1a", 0, 0, 0], ["Y", "1f", 0, 0.5, 0.5], ["S", "2m", 0.2166, 0, 0.3396], ["S", "2n", 0.2234, 0.5, 0.8414]], "relaxed_in": "r²SCAN", "starting_structure": "a calculated one from the Alexandria database"}, "values": {"sites": {"Ag": {"Vzz_1e21_V_per_m2": 6.92, "asymmetry": 0.88}, "Y1": {"Vzz_1e21_V_per_m2": 2.87, "asymmetry": 0.36}, "Y2": {"Vzz_1e21_V_per_m2": 2.52, "asymmetry": 0.16}, "S1": {"Vzz_1e21_V_per_m2": 4.32, "asymmetry": 0.83, "Vzz_axis": "at 24° to its shortest bond (to Ag)", "isotope": "33S", "quadrupole_coupling_size_MHz": 7.25, "highest_NQR_line_MHz": 4.02}, "S2": {"Vzz_1e21_V_per_m2": -4.51, "asymmetry": 0.51, "Vzz_axis": "towards a neighbouring Y", "isotope": "33S", "quadrupole_coupling_size_MHz": 7.56, "highest_NQR_line_MHz": 3.94}}}, "ground_state": {"method": "r²SCAN", "program": "dft", "energy_above_hull_meV_per_atom": 13, "magnetic_order": "none"}, "notes_on_the_results": {"notes": ["By Löwdin's projections, S1's p orbital along the axis of Vzz holds 1.60 electrons, and the two across it 1.66 each on average; S2's p orbital along the axis of Vzz holds 1.68 electrons, and the two across it 1.61 each on average. These counts move charge from anions to cations, so they compare only between sites with like neighbours, and to about 0.03 electron. In our tests an imbalance of under 0.2 electron followed the gradient poorly.", "Where the asymmetry is near 1, Vzz's sign and axis say little.", "The remaining notes are on the crystal's structure and ground state.", "The crystal lies 13 meV per atom above another structure of this formula, one built by analogy with a form of YCuS₂, in space group Pnma."]}, "run_times": {"this_property": ["r²SCAN single point with electric field gradients (8 atoms, 216 k-points): 11 s on 4 vCPUs (AMD EPYC).", "r²SCAN single point (8 atoms, 216 k-points): 18 s on 4 vCPUs (Intel Xeon).", "Together these used 1.9 vCPU-minutes."]}}